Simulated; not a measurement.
{"formula": "BaY2Zn6", "space_group": "P6/mmm", "property": "relaxed structure and formation energy", "method": {"name": "r²SCAN", "program": "dft", "known_error": "On alloys and other crystals with few anions or none in our tests, it missed measured formation enthalpies by 0.05 eV per atom and volumes by 1.5% on average. Its competing phases and elements may have used any of our builds. Put on one zero, their energies agreed within 0.13 meV per atom in nine of ten, but about one magnetic run in fifty ended in another state."}, "notes": ["A learned potential took the relaxation's first steps, and DFT finished it. No distortion of lower symmetry was looked for, except any that an order of spins or orbitals brings, so the crystal may be unstable against one.", "The hull is built from a list of measured and predicted phases of these elements, in the same method. Most of those were relaxed by a learned potential and then loosely by DFT, which in a few left the potential's cell as it was.", "In our tests the cohesive energies of 22 transition metals missed by 0.4 eV per atom on average, and a compound carries its elements' errors in proportion.", "The states at the Fermi level are averaged over about 0.1 eV.", "The formation energy is relative to bcc Ba, hcp Y (ferromagnetic in r²SCAN, unlike the real metal; the moments lower that metal by about 40 meV per Y atom) and hcp Zn.", "Our list of phases has no other structure of this formula, so none was compared."], "structure": {"cell": {"a": 7.895, "c": 3.651}, "sites": [["Ba", "1a", 0, 0, 0], ["Y", "2c", "1/3", "2/3", 0], ["Zn", "6k", 0.3443, 0, 0.5]], "relaxed_in": "r²SCAN", "before_relaxation": {"source": "a guess, made by putting other elements into a known structure and scaling its cell", "space_group": "P6/mmm", "cell": {"a": 7.974, "c": 3.665}, "sites": [["Ba", "1a", 0, 0, 0], ["Y", "2c", "1/3", "2/3", 0], ["Zn", "6k", 0.3287, 0, 0.5]]}}, "values": {"formation_energy_eV_per_atom": -0.285, "energy_above_hull_meV_per_atom": 104, "cohesive_energy_eV_per_atom": 2.41, "band_gap_eV": 0.0, "states_at_fermi_level_per_eV_per_atom": 0.57, "unenhanced_sommerfeld_coefficient_mJ_per_K2_per_mol_of_atoms": 1.34, "density_g_per_cm3": 5.96, "volume_Å3_per_atom": 21.9, "magnetic_order": "none", "dimensions_of_bonding": 3, "is_polar": false, "nearest_neighbours_Å": {"Zn–Zn": 2.46, "Y–Zn": 3.17, "Ba–Zn": 3.27}, "neighbours": {"Ba": "12 Zn at 3.27 Å and 2 Ba at 3.65 Å", "Y": "12 Zn at 3.17 Å and 2 Y at 3.65 Å", "Zn": "3 Zn (1 at 2.46 and 2 at 2.72 Å), 4 Y at 3.17 Å and 2 Ba at 3.27 Å"}, "lowest_mixture_of_other_formulas": [{"formula": "BaYZn4", "space_group": "P6/mmm", "share_of_atoms": 0.667, "formation_energy_eV_per_atom": -0.357, "structure_is_by_analogy": true}, {"formula": "YZn2", "space_group": "Imma", "share_of_atoms": 0.333, "formation_energy_eV_per_atom": -0.453, "structure_is_by_analogy": true}], "energy_above_that_mixture_meV_per_atom": 104}, "notes_on_the_results": {"notes": ["No lower state came from starting with parallel or opposed spins."]}, "run_times": {"relaxation_and_ground_state": ["The learned potential PET-MAD, first guess at the structure, which DFT may not use (9 atoms): 10 s on 4 vCPUs (AMD EPYC).", "r²SCAN single point, 8 runs (9 atoms): from 6 s (250 k-points, light settings) to 16 s (250 k-points, spin-polarised, light settings) on 4 vCPUs (AMD EPYC), summing to 1.7 min.", "r²SCAN single point, 3 runs (18 atoms, spin-polarised, light settings): from 8 s (5×5×5 k-mesh) to 11 s (180 k-points) on 16 vCPUs (AMD EPYC), summing to 28 s.", "r²SCAN relaxation (9 atoms, 250 k-points, 5 steps): 14 s on 4 vCPUs (AMD EPYC).", "r²SCAN relaxation (9 atoms, 686 k-points, 4 steps): 10 s on 16 vCPUs (AMD EPYC).", "r²SCAN single point with band energies (9 atoms, 275 k-points, bands at 132 k-points): 8 s on 16 vCPUs (AMD EPYC).", "Together these used 21 vCPU-minutes."]}}